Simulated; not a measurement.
{"formula": "RbKS", "space_group": "Pnma", "property": "vacancy", "of": {"defect": "Rb vacancy", "charge": 0}, "method": {"name": "r²SCAN+rVV10 supercell, relaxed in a fixed cell", "program": "dft", "known_error": "In 25 pure metals the vacancy's energy was 0.3 eV from the measured one on average and up to 1.1 eV off, and five vacancies other than O's in compounds with a gap were 0.2 to 1.1 eV too low; no alloy or metallic compound was checked, and of magnetic compounds only two oxides, whose O vacancies were 0.3 and 0.9 eV too high."}, "notes": ["It is in a supercell of 72 atoms that repeats every 12.4 Å.", "In the compound the chemical potential of Rb is at most its element's, and wherever it is lower, the vacancy costs less by as much.", "This functional tends to spread holes that may really be localised, with a distortion and a deep level, and no starting structure was made to localise a single one.", "Only the neutral defect was calculated, though in a crystal with a gap a charged one may cost less.", "The remaining notes are on the crystal's structure and ground state.", "The gap in r²SCAN+rVV10 is typically 20 to 30% too narrow, by our tests."], "caution": "Some of these results are doubtful; see the notes after them.", "values": {"formation_energy_with_its_atom_put_in_its_element_eV": 2.97, "the_same_with_no_atom_moved_eV": 3.42, "element_as": "bcc Rb (space group Im-3m)", "change_of_net_moment_muB": null}, "structure": {"cell": {"a": 8.135, "b": 4.977, "c": 9.38}, "sites": [["Rb", "4c", 0.0209, 0.25, 0.1821], ["K", "4c", 0.1502, 0.25, 0.576], ["S", "4c", 0.2635, 0.25, 0.8923]], "relaxed_in": "r²SCAN+rVV10", "starting_structure": "a calculated one from the Materials Project"}, "ground_state": {"method": "r²SCAN+rVV10", "program": "dft", "energy_above_hull_meV_per_atom": 0, "magnetic_order": "none"}, "notes_on_the_results": {"notes": ["Relaxing moves the nearest atoms: 5 S by 0.20 Å outwards on average; 6 K by 0.07 to 0.29 Å inwards.", "It has a moment of 0.71 μB. This cell's electrons don't divide between the spins in whole numbers, as a lone defect's would, so its moment is unsure. The crystal's gap in r²SCAN+rVV10 is 2.90 eV, and the vacancy leaves 1.0 holes in the valence band or near it. Electrons or holes crowd the band of so small a cell, and an estimate of that, 0.07 eV, has been taken off the energy.", "A learned potential (PET-OMat) gave DFT its first guess, and found no other low minimum by pushing the atoms around this vacancy. From the undistorted crystal, DFT reached the same energy.", "The remaining notes are on the crystal's structure and ground state.", "Learned potentials relaxed some other structures of this formula and put them higher, and DFT didn't calculate them, so one may still be lower."]}, "run_times": {"this_property": ["The learned potential PET-OMat, relaxations of a supercell with a vacancy (71 atoms, 1 defect position): 46 s on 16 vCPUs (AMD EPYC).", "r²SCAN+rVV10 relaxation in a fixed cell, 5 runs (4 k-points): from 19 s (72 atoms, 4 steps) to 43 s (71 atoms, spin-polarised, 2 steps) on 16 vCPUs, summing to 3.0 min.", "r²SCAN+rVV10 single point, 6 runs (71 atoms, spin-polarised): from 32 s to 58 s (both of those: 4 k-points) on 16 vCPUs, summing to 4.6 min.", "r²SCAN+rVV10 single point, 2 runs (12 atoms): 7 s (24 k-points) and 10 s (48 k-points) on 4 vCPUs (AMD EPYC).", "Together these used 2.2 vCPU-hours.", "Its runs, timed or not, include those on the perfect crystal, but not any shared ones behind its element's energy."]}}